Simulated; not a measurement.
{"formula": "Nd2Co(SO4)2(TeO3)2", "space_group": "P-1", "property": "Bader charges", "method": {"name": "r²SCAN+U (U = 2.3 eV on Co), with Bader's analysis of the density", "program": "our DFT code", "known_error": "In our tests on ten compounds of lanthanides with 4f in the core, our DFT code's charge on the lanthanide was 0.03 to 0.08 e higher than VASP's, and no other element's differed by more."}, "notes": ["Sites are numbered by element in the order of the structure's list, and are given only where an element's atoms differ by 0.05 e or more.", "A Bader charge is not an oxidation state: in a salt it's usually smaller, and in an alloy it also counts how the atoms share the space.", "Our own script averages the atoms' charges, and gives any maximum of the density on a bond between two like atoms of a non-metal or metalloid to those atoms.", "The values leave out spin–orbit coupling.", "The remaining notes are on the crystal's structure and ground state.", "Nd is calculated as trivalent, with its 4f electrons held in the core, so their moment and levels are left out. Its PAW file is pslibrary's, regenerated with an added f projector that was set by agreement with VASP.", "VASP's runs for spin–orbit coupling didn't start from the ground state's filling of the orbitals, and with a U they may have ended in others.", "In our tests on oxides, the gap in r²SCAN with a U missed measured ones by 0.5 eV on average, and was about as often too wide as too narrow.", "The ground state's values with spin–orbit coupling are our DFT code's without it, plus the changes that VASP finds in r²SCAN+U, since our DFT code can't add it with our PAW files that hold 4f electrons in the core.", "r²SCAN+U can choose the wrong magnetic order, or give one to a crystal that really has none."], "caution": "The crystal's structure or ground state is in some doubt; see the notes after the results.", "values": {"mean_charges_e": {"Nd": 2.35, "Co": 1.45, "Te": 2.4, "S": 4.09, "O": -1.37}, "charges_of_unlike_sites_e": {"O1": -1.42, "O2": -1.43, "O3": -1.44, "O4": -1.27, "O5": -1.28, "O6": -1.28, "O7": -1.44}, "mean_basin_volumes_Å3": {"Nd": 16.2, "Co": 8.9, "Te": 20.0, "S": 3.5, "O": 15.4}}, "structure": {"cell": {"a": 5.381, "b": 7.978, "c": 8.253, "alpha": 64.88, "beta": 72.52, "gamma": 86.88}, "sites": [["Nd", "2i", 0.092, 0.2499, 0.518], ["Co", "1a", 0, 0, 0], ["Te", "2i", 0.4777, 0.7347, 0.1542], ["S", "2i", 0.2162, 0.7519, 0.7537], ["O", "2i", 0.0662, 0.5959, 0.7656], ["O", "2i", 0.1183, 0.7806, 0.9257], ["O", "2i", 0.179, 0.919, 0.5883], ["O", "2i", 0.2519, 0.9241, 0.1616], ["O", "2i", 0.2554, 0.5694, 0.3897], ["O", "2i", 0.2824, 0.1891, 0.7606], ["O", "2i", 0.4958, 0.7206, 0.7201]], "relaxed_in": "r²SCAN+U (U = 2.3 eV on Co)", "starting_structure": "a calculated one from the Materials Project"}, "ground_state": {"method": "r²SCAN+U", "program": "our DFT code", "energy_above_hull_meV_per_atom": 0, "magnetic_order_without_4f_moments": "ferromagnetic", "kind_of_order_is_decided_in_this_method": false}, "notes_on_the_results": {"notes": ["The remaining notes are on the crystal's structure and ground state.", "The magnetic order is undecided, since the lowest states are too close to rank with confidence.", "The gap depends on the order: in r²SCAN+U and on the same k-points, another state, with opposed spins and no net moment, has a gap that is 0.10 eV wider."]}, "run_times": {"this_property": ["Our DFT code, r²SCAN+U single point with Bader charges (21 atoms, 160 k-points, spin-polarised): 1.8 min on 16 vCPUs (AMD EPYC)."]}}